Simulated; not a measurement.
{"formula": "Eu2MnH6", "space_group": "Fm-3m", "property": "refractive index and optical absorption", "method": {"name": "r²SCAN by independent particles, moved to HSE06's gap, without excitons, local fields, phonons or spin–orbit coupling", "program": "dft", "known_error": "We have no test on magnets, and in our tests on 54 other crystals with direct gaps over 1.2 eV, it missed the refractive index measured below the gap by 3% on average."}, "notes": ["HSE06 can hold up moments and open a false gap in a compound that is really a metal, as many with one d electron or a mixed valence are.", "The onsets share the error of HSE06's gap. In our tests on three rock-salt chalcogenides of divalent europium, HSE06's gap was 1 to 1.5 eV narrower than the measured one, and we have no test on its other compounds.", "The remaining notes are on the crystal's structure and ground state.", "r²SCAN can make the volume of a compound of divalent Eu 5% too small.", "r²SCAN puts europium's filled 4f states too high, so the real gap may be much wider than r²SCAN's.", "r²SCAN can choose the wrong magnetic order, or give one to a crystal that really has none."], "caution": "Some of these results are doubtful; see the notes after them.", "values": {"refractive_index_at_long_wavelengths": 2.78, "electronic_permittivity": 7.74, "refractive_index_at_589_nm": 4.25, "abbe_number": null, "onset_of_direct_absorption_at_1_per_μm_eV": 1.97, "onset_above_band_gap_eV": 0.01, "onset_of_direct_absorption_at_10_per_μm_eV": 1.97, "direct_absorption_at_589_nm_per_μm": 69, "efficiency_of_an_ideal_solar_cell_0.5_μm_thick_by_direct_absorption_percent": 20.8}, "structure": {"cell": {"a": 7.296}, "sites": [["Eu", "8c", 0.25, 0.25, 0.25], ["Mn", "4a", 0, 0, 0], ["H", "24e", 0.2288, 0, 0]], "relaxed_in": "r²SCAN", "starting_structure": "a calculated one, made by putting other elements into a structure from the Materials Project or the Crystallography Open Database and relaxing it with the learned potential PET-OMat"}, "ground_state": {"method": "r²SCAN", "program": "dft", "energy_above_hull_meV_per_atom": 0, "magnetic_order": "antiferromagnetic"}, "notes_on_the_results": {"notes": ["Every transition is moved up by 1.78 eV, which makes the least direct gap 1.97 eV, as in HSE06. That is also its band gap, to within 0.02 eV.", "The transition across r²SCAN's least direct gap is weak: its Kane energy 2|p|²/m is 0.05 eV, as a mean over polarisations. That is summed over the 3 transitions within about 0.03 eV of the lowest. No transition at that point up to 3.0 eV higher has a mean Kane energy of 1 eV. But absorption is strong just above that gap, so the transition across the least direct gap doesn't describe the edge.", "Up to 9 eV, the mean ε₂, smoothed by 0.1 eV, has peaks of 24 at 2.1 eV, 2.7 at 3.5 eV, 2.6 at 4.3 eV and 8.8 at 7.7 eV.", "Light of 589 nm lies above the direct gap, so the index there is the real part of a complex one, which we haven't tested and which can change fast with the wavelength. The mean index doesn't rise from 656 nm to 486, where it is 4.69 and 0.00, so it has no Abbe number.", "Sunlight (AM1.5G) offers 15.6 mA/cm² above the band gap of 1.96 eV, of which a film 500 nm thick on a mirror, with no reflection at its front, absorbs 13.7. With only the radiative loss of a perfect absorber with that gap, a film's efficiency would be 20.8%. That is as uncertain as the absorption near the edge.", "The shift exceeds the gap that it corrects, so the strength of the absorption near the edge is uncertain. Where that absorption is strong, the index is uncertain too, even at long wavelengths. In a magnet one shift for all transitions is crude, and those within an ion's own shell, which colour many such crystals, are missing. Its magnetic order, with its orbitals, has less symmetry than the given structure, and so adds to any difference between polarisations. Domains, or warmth, would average that part out. r²SCAN misplaces the f levels of Eu, so the transitions from or to them are unreliable.", "The order of its spins splits polarisations that the given structure makes alike, so the spread of the onsets is unsure, and the birefringence may owe something to that order.", "The remaining notes are on the crystal's structure and ground state.", "In its magnetic order, a distortion strains the crystal by up to 0.3% and shifts atoms by up to 0.02 Å, which is averaged out in the structure that is given."]}, "run_times": {"this_property": ["HSE06 single point with band energies (18 atoms, 32 k-points, bands at 4 k-points, spin-polarised): 12 s on 16 vCPUs (AMD EPYC 9R45).", "r²SCAN single point with independent-particle optics (18 atoms, 512 k-points, 160 bands, k·p interpolation between the k-points, spin-polarised): 99 s on 16 vCPUs (Intel Xeon).", "r²SCAN single point with independent-particle optics (18 atoms, 512 k-points, 1 k-point for the optics, 79 empty bands, spin-polarised): 31 s on 16 vCPUs (Intel Xeon).", "Together these used 38 vCPU-minutes."]}}